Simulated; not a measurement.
{"material": "amorphous Sr₀.₇Nb₀.₃O₁.₄₅ on GaN", "family": "amorphous insulators on GaN and silicon carbide", "design": {"channel": "GaN", "host": "Sr", "guest": "Nb", "share": 0.3, "nitrogen": 0}, "what": "one periodic stack of amorphous Sr₀.₇Nb₀.₃O₁.₄₅ and GaN(0001), with two interfaces", "formula": "Ga120Nb12Sr28H18N120O67", "method": "Quenched from the melt with the learned potential PET-MAD, and partly relaxed in r²SCAN with the channel's inner planes held. The barriers use this stack's line-up, HSE06 edges for the channel, and dielectric-dependent PBE0 edges for the vibrating glass. The channel is two mirrored halves, whose backs are capped with hydrogen and face each other across a gap.", "check_against_measurements": {"summary": "Barriers for holes were compared with 18 photoemission values from three groups, mostly of simple oxides on GaN. A change of insulator within one group's values was 0.63 eV off, against 1.03 eV for predicting no change, but among the metal oxides alone it was hardly better than predicting no change. Barriers for electrons failed the same check (1.6 eV off, no better than no change), and oxynitrides, the interface's own dipole and the other properties are unchecked.", "properties": {"barrier for holes": {"bar": "missed, with an error in a change of 0.63 eV, where 0.5 was allowed and predicting no change gives 1.03", "least_change_taken_as_resolved": "0.65 eV"}}, "failed": {"barrier for electrons": "an error in a change of 1.63 eV, against a bar of 0.50 and 1.60 for predicting no change"}}, "known_limit": "Against 12 measured cases on GaN and SiC, ten of this method's conduction edges were within about 0.8 eV, as often high as low. MgO's was about 3 eV too low, and that of an oxide of Al and Ti 1.5 eV too high. So a change in the barrier for electrons between insulators was no better than predicting none.", "caveats": ["By our own rule, a cell is partly crystallised if its cations' strongest Bragg peak is over half a perfect crystal's. Glassy ones have 0.15 to 0.4 of it, and some lie between.", "The hybrid's gaps of these glasses can miss those of real films by about 2 eV either way. Silica's is 9.9 eV against a measured 8.9 (Afanas'ev and Stesmans, 2000), and MgO's barriers on GaN are 2.3 eV for holes and 0.1 for electrons, against a measured 1.2 and 2.8 (Supardan and colleagues, 2019)."], "quench_ps": 13.8, "partly_crystallised": false, "strongest_bragg_peak_of_the_cations": 0.191, "barriers_ev": {"electrons": 1.054, "holes": 1.261}, "r2scan_gap_at_one_k_point_ev": 2.207, "largest_force_left_ev_angstrom": 0.215, "structure_from_learned_potential": {"lattice_angstrom": [[9.567, 5.524, 0.0], [-9.567, 5.524, 0.0], [0.0, 0.0, 49.093]], "sites_fractional": [["Ga", 0.9949, 0.4978, 0.5757], ["Ga", 0.1679, 0.8355, 0.5753], ["Ga", 0.0034, 0.0068, 0.5726], ["Ga", 0.1667, 0.3342, 0.5735], ["Ga", 0.3313, 0.6655, 0.5749], ["Ga", 0.3363, 0.1713, 0.571], ["Ga", 0.5004, 0.4953, 0.575], ["Ga", 0.6644, 0.83, 0.5627], ["Ga", 0.5011, 0.0045, 0.5604], ["Ga", 0.6626, 0.3346, 0.5737], ["Ga", 0.8353, 0.6829, 0.5714], ["Ga", 0.8149, 0.1497, 0.5734], ["N", 0.1641, 0.6651, 0.5608], ["N", 0.3309, 0.9993, 0.5578], ["N", 0.17, 0.1713, 0.5583], ["N", 0.3367, 0.5034, 0.5599], ["N", 0.4974, 0.8333, 0.5573], ["N", 0.5018, 0.3355, 0.5579], ["N", 0.6595, 0.6613, 0.5572], ["N", 0.8318, 0.9971, 0.5572], ["N", 0.6671, 0.1732, 0.5571], ["N", 0.8312, 0.5059, 0.5608], ["N", 0.0083, 0.8424, 0.5587], ["N", 0.9887, 0.3251, 0.5612], ["Ga", 0.1657, 0.6661, 0.5205], ["Ga", 0.3284, 0.9995, 0.5178], ["Ga", 0.1672, 0.1682, 0.5191], ["Ga", 0.3343, 0.5001, 0.5201], ["Ga", 0.4973, 0.8299, 0.5166], ["Ga", 0.5007, 0.3342, 0.519], ["Ga", 0.6653, 0.6623, 0.5177], ["Ga", 0.8361, 0.0023, 0.5177], ["Ga", 0.6708, 0.1717, 0.5174], ["Ga", 0.8339, 0.5008, 0.5203], ["Ga", 0.0017, 0.8349, 0.5193], ["Ga", 0.9994, 0.3333, 0.5206], ["N", 0.0, 0.5, 0.5056], ["N", 0.1667, 0.8333, 0.5056], ["N", 0.0, 0.0, 0.5056], ["N", 0.1667, 0.3333, 0.5056], ["N", 0.3333, 0.6667, 0.5056], ["N", 0.3333, 0.1667, 0.5056], ["N", 0.5, 0.5, 0.5056], ["N", 0.6667, 0.8333, 0.5056], ["N", 0.5, 0.0, 0.5056], ["N", 0.6667, 0.3333, 0.5056], ["N", 0.8333, 0.6667, 0.5056], ["N", 0.8333, 0.1667, 0.5056], ["Ga", 0.0, 0.5, 0.4657], ["Ga", 0.1667, 0.8333, 0.4657], ["Ga", 0.0, 0.0, 0.4657], ["Ga", 0.1667, 0.3333, 0.4657], ["Ga", 0.3333, 0.6667, 0.4657], ["Ga", 0.3333, 0.1667, 0.4657], ["Ga", 0.5, 0.5, 0.4657], ["Ga", 0.6667, 0.8333, 0.4657], ["Ga", 0.5, 0.0, 0.4657], ["Ga", 0.6667, 0.3333, 0.4657], ["Ga", 0.8333, 0.6667, 0.4657], ["Ga", 0.8333, 0.1667, 0.4657], ["N", 0.1667, 0.6667, 0.4527], ["N", 0.3333, 1.0, 0.4527], ["N", 0.1667, 0.1667, 0.4527], ["N", 0.3333, 0.5, 0.4527], ["N", 0.5, 0.8333, 0.4527], ["N", 0.5, 0.3333, 0.4527], ["N", 0.6667, 0.6667, 0.4527], ["N", 0.8333, 1.0, 0.4527], ["N", 0.6667, 0.1667, 0.4527], ["N", 0.8333, 0.5, 0.4527], ["N", 0.0, 0.8333, 0.4527], ["N", 1.0, 0.3333, 0.4527], ["Ga", 0.1667, 0.6667, 0.4128], ["Ga", 0.3333, 1.0, 0.4128], ["Ga", 0.1667, 0.1667, 0.4128], ["Ga", 0.3333, 0.5, 0.4128], ["Ga", 0.5, 0.8333, 0.4128], ["Ga", 0.5, 0.3333, 0.4128], ["Ga", 0.6667, 0.6667, 0.4128], ["Ga", 0.8333, 1.0, 0.4128], ["Ga", 0.6667, 0.1667, 0.4128], ["Ga", 0.8333, 0.5, 0.4128], ["Ga", 0.0, 0.8333, 0.4128], ["Ga", 1.0, 0.3333, 0.4128], ["N", 0.0, 0.5, 0.3998], ["N", 0.1667, 0.8333, 0.3998], ["N", 0.0, 0.0, 0.3998], ["N", 0.1667, 0.3333, 0.3998], ["N", 0.3333, 0.6667, 0.3998], ["N", 0.3333, 0.1667, 0.3998], ["N", 0.5, 0.5, 0.3998], ["N", 0.6667, 0.8333, 0.3998], ["N", 0.5, 0.0, 0.3998], ["N", 0.6667, 0.3333, 0.3998], ["N", 0.8333, 0.6667, 0.3998], ["N", 0.8333, 0.1667, 0.3998], ["Ga", 0.0, 0.5, 0.3599], ["Ga", 0.1667, 0.8333, 0.3599], ["Ga", 0.0, 0.0, 0.3599], ["Ga", 0.1667, 0.3333, 0.3599], ["Ga", 0.3333, 0.6667, 0.3599], ["Ga", 0.3333, 0.1667, 0.3599], ["Ga", 0.5, 0.5, 0.3599], ["Ga", 0.6667, 0.8333, 0.3599], ["Ga", 0.5, 0.0, 0.3599], ["Ga", 0.6667, 0.3333, 0.3599], ["Ga", 0.8333, 0.6667, 0.3599], ["Ga", 0.8333, 0.1667, 0.3599], ["N", 0.1667, 0.6667, 0.3469], ["N", 0.3333, 1.0, 0.3469], ["N", 0.1667, 0.1667, 0.3469], ["N", 0.3333, 0.5, 0.3469], ["N", 0.5, 0.8333, 0.3469], ["N", 0.5, 0.3333, 0.3469], ["N", 0.6667, 0.6667, 0.3469], ["N", 0.8333, 1.0, 0.3469], ["N", 0.6667, 0.1667, 0.3469], ["N", 0.8333, 0.5, 0.3469], ["N", 0.0, 0.8333, 0.3469], ["N", 1.0, 0.3333, 0.3469], ["H", 0.3333, 1.0, 0.3261], ["H", 0.1667, 0.1667, 0.3261], ["H", 0.3333, 0.5, 0.3261], ["H", 0.5, 0.8333, 0.3261], ["H", 0.6667, 0.6667, 0.3261], ["H", 0.6667, 0.1667, 0.3261], ["H", 0.8333, 0.5, 0.3261], ["H", 0.0, 0.8333, 0.3261], ["H", 1.0, 0.3333, 0.3261], ["Ga", 0.9995, 0.5049, 0.9996], ["Ga", 0.1732, 0.8368, 0.0009], ["Ga", 0.9967, 0.0069, 0.9986], ["Ga", 0.1646, 0.3341, 0.0098], ["Ga", 0.3273, 0.6603, 0.9974], ["Ga", 0.3342, 0.1657, 0.9981], ["Ga", 0.4981, 0.497, 0.9984], ["Ga", 0.6686, 0.8313, 0.9974], ["Ga", 0.5044, 0.9939, 0.9957], ["Ga", 0.6656, 0.3304, 0.9973], ["Ga", 0.8351, 0.6679, 0.009], ["Ga", 0.8332, 0.1731, 0.9995], ["N", 0.1664, 0.6684, 0.0132], ["N", 0.3399, 0.0024, 0.0124], ["N", 0.1662, 0.1657, 0.0136], ["N", 0.3343, 0.4997, 0.0139], ["N", 0.4983, 0.825, 0.0115], ["N", 0.4994, 0.3314, 0.012], ["N", 0.6653, 0.6645, 0.0136], ["N", 0.8322, 0.0037, 0.0123], ["N", 0.6645, 0.1655, 0.0124], ["N", 0.8296, 0.4974, 0.0142], ["N", 0.0026, 0.8399, 0.0123], ["N", 0.9998, 0.3392, 0.0144], ["Ga", 0.1674, 0.6667, 0.0526], ["Ga", 0.3364, 0.0013, 0.052], ["Ga", 0.1675, 0.1642, 0.0537], ["Ga", 0.3365, 0.5034, 0.0537], ["Ga", 0.4997, 0.833, 0.0513], ["Ga", 0.5004, 0.333, 0.0517], ["Ga", 0.6638, 0.6667, 0.0535], ["Ga", 0.8325, 0.0002, 0.0521], ["Ga", 0.665, 0.1658, 0.0518], ["Ga", 0.832, 0.4966, 0.0538], ["Ga", 0.003, 0.8366, 0.0535], ["Ga", 0.9971, 0.3337, 0.0541], ["N", 0.0, 0.5, 0.0659], ["N", 0.1667, 0.8333, 0.0659], ["N", 0.0, 0.0, 0.0659], ["N", 0.1667, 0.3333, 0.0659], ["N", 0.3333, 0.6667, 0.0659], ["N", 0.3333, 0.1667, 0.0659], ["N", 0.5, 0.5, 0.0659], ["N", 0.6667, 0.8333, 0.0659], ["N", 0.5, 0.0, 0.0659], ["N", 0.6667, 0.3333, 0.0659], ["N", 0.8333, 0.6667, 0.0659], ["N", 0.8333, 0.1667, 0.0659], ["Ga", 0.0, 0.5, 0.1058], ["Ga", 0.1667, 0.8333, 0.1058], ["Ga", 0.0, 0.0, 0.1058], ["Ga", 0.1667, 0.3333, 0.1058], ["Ga", 0.3333, 0.6667, 0.1058], ["Ga", 0.3333, 0.1667, 0.1058], ["Ga", 0.5, 0.5, 0.1058], ["Ga", 0.6667, 0.8333, 0.1058], ["Ga", 0.5, 0.0, 0.1058], ["Ga", 0.6667, 0.3333, 0.1058], ["Ga", 0.8333, 0.6667, 0.1058], ["Ga", 0.8333, 0.1667, 0.1058], ["N", 0.1667, 0.6667, 0.1188], ["N", 0.3333, 1.0, 0.1188], ["N", 0.1667, 0.1667, 0.1188], ["N", 0.3333, 0.5, 0.1188], ["N", 0.5, 0.8333, 0.1188], ["N", 0.5, 0.3333, 0.1188], ["N", 0.6667, 0.6667, 0.1188], ["N", 0.8333, 1.0, 0.1188], ["N", 0.6667, 0.1667, 0.1188], ["N", 0.8333, 0.5, 0.1188], ["N", 0.0, 0.8333, 0.1188], ["N", 1.0, 0.3333, 0.1188], ["Ga", 0.1667, 0.6667, 0.1587], ["Ga", 0.3333, 1.0, 0.1587], ["Ga", 0.1667, 0.1667, 0.1587], ["Ga", 0.3333, 0.5, 0.1587], ["Ga", 0.5, 0.8333, 0.1587], ["Ga", 0.5, 0.3333, 0.1587], ["Ga", 0.6667, 0.6667, 0.1587], ["Ga", 0.8333, 1.0, 0.1587], ["Ga", 0.6667, 0.1667, 0.1587], ["Ga", 0.8333, 0.5, 0.1587], ["Ga", 0.0, 0.8333, 0.1587], ["Ga", 1.0, 0.3333, 0.1587], ["N", 0.0, 0.5, 0.1717], ["N", 0.1667, 0.8333, 0.1717], ["N", 0.0, 0.0, 0.1717], ["N", 0.1667, 0.3333, 0.1717], ["N", 0.3333, 0.6667, 0.1717], ["N", 0.3333, 0.1667, 0.1717], ["N", 0.5, 0.5, 0.1717], ["N", 0.6667, 0.8333, 0.1717], ["N", 0.5, 0.0, 0.1717], ["N", 0.6667, 0.3333, 0.1717], ["N", 0.8333, 0.6667, 0.1717], ["N", 0.8333, 0.1667, 0.1717], ["Ga", 0.0, 0.5, 0.2116], ["Ga", 0.1667, 0.8333, 0.2116], ["Ga", 0.0, 0.0, 0.2116], ["Ga", 0.1667, 0.3333, 0.2116], ["Ga", 0.3333, 0.6667, 0.2116], ["Ga", 0.3333, 0.1667, 0.2116], ["Ga", 0.5, 0.5, 0.2116], ["Ga", 0.6667, 0.8333, 0.2116], ["Ga", 0.5, 0.0, 0.2116], ["Ga", 0.6667, 0.3333, 0.2116], ["Ga", 0.8333, 0.6667, 0.2116], ["Ga", 0.8333, 0.1667, 0.2116], ["N", 0.1667, 0.6667, 0.2246], ["N", 0.3333, 1.0, 0.2246], ["N", 0.1667, 0.1667, 0.2246], ["N", 0.3333, 0.5, 0.2246], ["N", 0.5, 0.8333, 0.2246], ["N", 0.5, 0.3333, 0.2246], ["N", 0.6667, 0.6667, 0.2246], ["N", 0.8333, 1.0, 0.2246], ["N", 0.6667, 0.1667, 0.2246], ["N", 0.8333, 0.5, 0.2246], ["N", 0.0, 0.8333, 0.2246], ["N", 1.0, 0.3333, 0.2246], ["H", 0.3333, 1.0, 0.2454], ["H", 0.1667, 0.1667, 0.2454], ["H", 0.3333, 0.5, 0.2454], ["H", 0.5, 0.8333, 0.2454], ["H", 0.6667, 0.6667, 0.2454], ["H", 0.6667, 0.1667, 0.2454], ["H", 0.8333, 0.5, 0.2454], ["H", 0.0, 0.8333, 0.2454], ["H", 1.0, 0.3333, 0.2454], ["O", 0.3525, 0.5781, 0.7702], ["Sr", 0.9651, 0.2711, 0.6299], ["Nb", 0.7419, 0.9627, 0.801], ["Sr", 0.2104, 0.5004, 0.7271], ["O", 0.869, 0.0231, 0.7216], ["Nb", 0.9552, 0.1104, 0.8553], ["O", 0.8514, 0.497, 0.9145], ["O", 0.4325, 0.5786, 0.7027], ["O", 0.0419, 0.5802, 0.7322], ["O", 0.8565, 0.949, 0.8335], ["O", 0.7356, 0.2088, 0.9139], ["O", 0.083, 0.3724, 0.6772], ["O", 0.7097, 0.2952, 0.7687], ["O", 0.3618, 0.1717, 0.6075], ["Sr", 0.7268, 0.3627, 0.8745], ["O", 0.0501, 0.8229, 0.8479], ["O", 0.1787, 0.3645, 0.6096], ["O", 0.4476, 0.1169, 0.6547], ["Sr", 0.7855, 0.9058, 0.6274], ["Sr", 0.7, 0.0923, 0.7398], ["O", 0.904, 0.5319, 0.8397], ["O", 0.1824, 0.8569, 0.9632], ["O", 0.0394, 0.3914, 0.9212], ["O", 0.9647, 0.519, 0.9643], ["Nb", 0.9834, 0.196, 0.6968], ["O", 0.1722, 0.8038, 0.776], ["Nb", 0.1286, 0.9683, 0.9429], ["Sr", 0.0153, 0.0466, 0.7559], ["O", 0.5893, 0.9079, 0.7778], ["O", 0.6863, 0.5721, 0.8597], ["O", 0.8694, 0.2214, 0.9639], ["O", 0.022, 0.0433, 0.9609], ["Nb", 0.5158, 0.513, 0.8814], ["O", 0.492, 0.8636, 0.8924], ["O", 0.303, 0.1494, 0.9613], ["O", 0.9792, 0.4947, 0.6131], ["Sr", 0.3461, 0.7644, 0.7955], ["Sr", 0.7969, 0.5535, 0.63], ["O", 0.7049, 0.8204, 0.962], ["O", 0.1457, 0.1976, 0.8481], ["Sr", 0.8459, 0.4664, 0.6964], ["Sr", 0.8044, 0.6765, 0.8179], ["O", 0.6475, 0.3109, 0.6111], ["Nb", 0.6328, 0.4101, 0.7617], ["Nb", 0.0907, 0.673, 0.8464], ["O", 0.6795, 0.3398, 0.9602], ["O", 0.5445, 0.8617, 0.7203], ["Sr", 0.3576, 0.5096, 0.6371], ["Sr", 0.2539, 0.3742, 0.9436], ["Sr", 0.9124, 0.3861, 0.8036], ["Sr", 0.4616, 0.9598, 0.6243], ["Sr", 0.1308, 0.6596, 0.931], ["Sr", 0.3643, 0.4325, 0.804], ["Sr", 0.8688, 0.7774, 0.8848], ["Sr", 0.452, 0.362, 0.7012], ["Nb", 0.4961, 0.2843, 0.6378], ["O", 0.6919, 0.5153, 0.7293], ["Sr", 0.1805, 0.4489, 0.8716], ["O", 0.0005, 0.0584, 0.6075], ["Nb", 0.4905, 0.9391, 0.86], ["O", 0.5257, 0.4807, 0.6119], ["O", 0.5223, 0.978, 0.9596], ["O", 0.9709, 0.0717, 0.6681], ["O", 0.9274, 0.036, 0.8898], ["O", 0.8706, 0.1359, 0.7871], ["O", 0.9113, 0.2498, 0.8502], ["O", 0.1267, 0.2525, 0.7245], ["O", 0.3493, 0.2997, 0.6565], ["O", 0.1273, 0.6375, 0.8804], ["O", 0.3134, 0.8519, 0.8435], ["Nb", 0.0172, 0.6996, 0.7553], ["O", 0.4515, 0.2927, 0.7514], ["O", 0.6318, 0.4039, 0.6658], ["O", 0.4066, 0.5053, 0.8498], ["O", 0.3591, 0.5036, 0.9041], ["O", 0.2824, 0.6096, 0.962], ["O", 0.3704, 0.7095, 0.6106], ["O", 0.8386, 0.2385, 0.7036], ["O", 0.156, 0.5765, 0.8229], ["O", 0.4985, 0.3435, 0.8918], ["O", 0.7349, 0.0765, 0.6073], ["Sr", 0.1462, 0.6777, 0.6421], ["O", 0.9529, 0.6772, 0.6693], ["Sr", 0.4931, 0.724, 0.9348], ["Sr", 0.263, 0.0633, 0.8634], ["O", 0.2317, 0.0252, 0.9108], ["O", 0.9805, 0.8274, 0.7377], ["O", 0.5135, 0.113, 0.866], ["O", 0.8781, 0.5813, 0.7798], ["Sr", 0.8871, 0.8323, 0.6929], ["Nb", 0.8659, 0.3581, 0.9358], ["Nb", 0.5083, 0.7616, 0.6887], ["O", 0.7918, 0.8441, 0.784], ["O", 0.1979, 0.8651, 0.612], ["O", 0.4895, 0.5042, 0.962], ["O", 0.669, 0.7949, 0.6707], ["Sr", 0.4963, 0.1458, 0.9318], ["O", 0.6409, 0.6635, 0.9059], ["Sr", 0.7276, 0.5853, 0.9444], ["O", 0.9703, 0.8088, 0.9295], ["Sr", 0.5869, 0.7007, 0.7528], ["Sr", 0.1676, 0.0591, 0.6367], ["Sr", 0.8027, 0.0302, 0.9342], ["O", 0.6102, 0.9366, 0.8322], ["O", 0.5989, 0.5152, 0.7885], ["O", 0.826, 0.7442, 0.6053], ["O", 0.3851, 0.7776, 0.666]]}, "structure_after_r2scan": {"lattice_angstrom": [[9.567, 5.524, 0.0], [-9.567, 5.524, 0.0], [0.0, 0.0, 49.093]], "sites_fractional": [["Ga", 0.9966, 0.4955, 0.5753], ["Ga", 0.1709, 0.8352, 0.5748], ["Ga", 0.0066, 0.0076, 0.5728], ["Ga", 0.1702, 0.3354, 0.5737], ["Ga", 0.3339, 0.6644, 0.5741], ["Ga", 0.3369, 0.1719, 0.5707], ["Ga", 0.5047, 0.4954, 0.5745], ["Ga", 0.6663, 0.8317, 0.5635], ["Ga", 0.5018, 0.005, 0.5609], ["Ga", 0.6639, 0.333, 0.5728], ["Ga", 0.838, 0.6831, 0.5716], ["Ga", 0.8173, 0.149, 0.5733], ["N", 0.1659, 0.6641, 0.5605], ["N", 0.3324, 0.0006, 0.5577], ["N", 0.1711, 0.1719, 0.5581], ["N", 0.3398, 0.5027, 0.5596], ["N", 0.4992, 0.8344, 0.5573], ["N", 0.5034, 0.3347, 0.5576], ["N", 0.6629, 0.6635, 0.5575], ["N", 0.8349, 0.9972, 0.5573], ["N", 0.6693, 0.1717, 0.557], ["N", 0.8329, 0.5055, 0.5608], ["N", 0.0106, 0.8425, 0.5588], ["N", 0.9913, 0.3242, 0.5611], ["Ga", 0.1658, 0.6659, 0.5204], ["Ga", 0.3289, 0.9997, 0.5178], ["Ga", 0.1671, 0.1683, 0.5191], ["Ga", 0.3345, 0.4997, 0.52], ["Ga", 0.4977, 0.8303, 0.5169], ["Ga", 0.5007, 0.3341, 0.5188], ["Ga", 0.6656, 0.6628, 0.518], ["Ga", 0.8364, 0.0021, 0.5178], ["Ga", 0.6708, 0.1713, 0.5174], ["Ga", 0.8342, 0.5011, 0.5203], ["Ga", 0.0021, 0.8352, 0.5194], ["Ga", 0.9996, 0.3328, 0.5205], ["N", 0.0, 0.5, 0.5056], ["N", 0.1667, 0.8333, 0.5056], ["N", 0.0, 0.0, 0.5056], ["N", 0.1667, 0.3333, 0.5056], ["N", 0.3333, 0.6667, 0.5056], ["N", 0.3333, 0.1667, 0.5056], ["N", 0.5, 0.5, 0.5056], ["N", 0.6667, 0.8333, 0.5056], ["N", 0.5, 0.0, 0.5056], ["N", 0.6667, 0.3333, 0.5056], ["N", 0.8333, 0.6667, 0.5056], ["N", 0.8333, 0.1667, 0.5056], ["Ga", 0.0, 0.5, 0.4657], ["Ga", 0.1667, 0.8333, 0.4657], ["Ga", 0.0, 0.0, 0.4657], ["Ga", 0.1667, 0.3333, 0.4657], ["Ga", 0.3333, 0.6667, 0.4657], ["Ga", 0.3333, 0.1667, 0.4657], ["Ga", 0.5, 0.5, 0.4657], ["Ga", 0.6667, 0.8333, 0.4657], ["Ga", 0.5, 0.0, 0.4657], ["Ga", 0.6667, 0.3333, 0.4657], ["Ga", 0.8333, 0.6667, 0.4657], ["Ga", 0.8333, 0.1667, 0.4657], ["N", 0.1667, 0.6667, 0.4527], ["N", 0.3333, 1.0, 0.4527], ["N", 0.1667, 0.1667, 0.4527], ["N", 0.3333, 0.5, 0.4527], ["N", 0.5, 0.8333, 0.4527], ["N", 0.5, 0.3333, 0.4527], ["N", 0.6667, 0.6667, 0.4527], ["N", 0.8333, 1.0, 0.4527], ["N", 0.6667, 0.1667, 0.4527], ["N", 0.8333, 0.5, 0.4527], ["N", 0.0, 0.8333, 0.4527], ["N", 1.0, 0.3333, 0.4527], ["Ga", 0.1667, 0.6667, 0.4128], ["Ga", 0.3333, 1.0, 0.4128], ["Ga", 0.1667, 0.1667, 0.4128], ["Ga", 0.3333, 0.5, 0.4128], ["Ga", 0.5, 0.8333, 0.4128], ["Ga", 0.5, 0.3333, 0.4128], ["Ga", 0.6667, 0.6667, 0.4128], ["Ga", 0.8333, 1.0, 0.4128], ["Ga", 0.6667, 0.1667, 0.4128], ["Ga", 0.8333, 0.5, 0.4128], ["Ga", 0.0, 0.8333, 0.4128], ["Ga", 1.0, 0.3333, 0.4128], ["N", 0.0, 0.5, 0.3998], ["N", 0.1667, 0.8333, 0.3998], ["N", 0.0, 0.0, 0.3998], ["N", 0.1667, 0.3333, 0.3998], ["N", 0.3333, 0.6667, 0.3998], ["N", 0.3333, 0.1667, 0.3998], ["N", 0.5, 0.5, 0.3998], ["N", 0.6667, 0.8333, 0.3998], ["N", 0.5, 0.0, 0.3998], ["N", 0.6667, 0.3333, 0.3998], ["N", 0.8333, 0.6667, 0.3998], ["N", 0.8333, 0.1667, 0.3998], ["Ga", 0.0, 0.5, 0.3599], ["Ga", 0.1667, 0.8333, 0.3599], ["Ga", 0.0, 0.0, 0.3599], ["Ga", 0.1667, 0.3333, 0.3599], ["Ga", 0.3333, 0.6667, 0.3599], ["Ga", 0.3333, 0.1667, 0.3599], ["Ga", 0.5, 0.5, 0.3599], ["Ga", 0.6667, 0.8333, 0.3599], ["Ga", 0.5, 0.0, 0.3599], ["Ga", 0.6667, 0.3333, 0.3599], ["Ga", 0.8333, 0.6667, 0.3599], ["Ga", 0.8333, 0.1667, 0.3599], ["N", 0.1667, 0.6667, 0.3469], ["N", 0.3333, 1.0, 0.3469], ["N", 0.1667, 0.1667, 0.3469], ["N", 0.3333, 0.5, 0.3469], ["N", 0.5, 0.8333, 0.3469], ["N", 0.5, 0.3333, 0.3469], ["N", 0.6667, 0.6667, 0.3469], ["N", 0.8333, 1.0, 0.3469], ["N", 0.6667, 0.1667, 0.3469], ["N", 0.8333, 0.5, 0.3469], ["N", 0.0, 0.8333, 0.3469], ["N", 1.0, 0.3333, 0.3469], ["H", 0.3333, 1.0, 0.3261], ["H", 0.1667, 0.1667, 0.3261], ["H", 0.3333, 0.5, 0.3261], ["H", 0.5, 0.8333, 0.3261], ["H", 0.6667, 0.6667, 0.3261], ["H", 0.6667, 0.1667, 0.3261], ["H", 0.8333, 0.5, 0.3261], ["H", 0.0, 0.8333, 0.3261], ["H", 1.0, 0.3333, 0.3261], ["Ga", 0.9984, 0.5036, 0.9997], ["Ga", 0.1728, 0.8359, 0.0007], ["Ga", 0.9952, 0.0053, 0.9989], ["Ga", 0.1645, 0.3344, 0.0094], ["Ga", 0.3269, 0.6591, 0.9966], ["Ga", 0.3319, 0.1641, 0.9984], ["Ga", 0.4959, 0.4939, 0.9977], ["Ga", 0.6648, 0.8271, 0.9972], ["Ga", 0.5039, 0.9948, 0.9963], ["Ga", 0.6647, 0.3293, 0.9976], ["Ga", 0.8341, 0.6673, 0.0091], ["Ga", 0.832, 0.1711, 0.9995], ["N", 0.1662, 0.6672, 0.0129], ["N", 0.3386, 0.0015, 0.0125], ["N", 0.1644, 0.1653, 0.0136], ["N", 0.3346, 0.4997, 0.0137], ["N", 0.4965, 0.8247, 0.0114], ["N", 0.4982, 0.3298, 0.0121], ["N", 0.6631, 0.6615, 0.0134], ["N", 0.8294, 0.0006, 0.0121], ["N", 0.6649, 0.1655, 0.0127], ["N", 0.8296, 0.4972, 0.0141], ["N", 0.0024, 0.839, 0.0124], ["N", 0.9986, 0.3376, 0.0141], ["Ga", 0.1676, 0.6667, 0.0523], ["Ga", 0.3363, 0.0013, 0.052], ["Ga", 0.1673, 0.1644, 0.0536], ["Ga", 0.3366, 0.5035, 0.0534], ["Ga", 0.4992, 0.8327, 0.0512], ["Ga", 0.5003, 0.3329, 0.0517], ["Ga", 0.6633, 0.6663, 0.0532], ["Ga", 0.8318, 0.9998, 0.0519], ["Ga", 0.665, 0.1658, 0.052], ["Ga", 0.8319, 0.4966, 0.0537], ["Ga", 0.003, 0.8365, 0.0534], ["Ga", 0.997, 0.3335, 0.0539], ["N", 0.0, 0.5, 0.0659], ["N", 0.1667, 0.8333, 0.0659], ["N", 0.0, 0.0, 0.0659], ["N", 0.1667, 0.3333, 0.0659], ["N", 0.3333, 0.6667, 0.0659], ["N", 0.3333, 0.1667, 0.0659], ["N", 0.5, 0.5, 0.0659], ["N", 0.6667, 0.8333, 0.0659], ["N", 0.5, 0.0, 0.0659], ["N", 0.6667, 0.3333, 0.0659], ["N", 0.8333, 0.6667, 0.0659], ["N", 0.8333, 0.1667, 0.0659], ["Ga", 0.0, 0.5, 0.1058], ["Ga", 0.1667, 0.8333, 0.1058], ["Ga", 0.0, 0.0, 0.1058], ["Ga", 0.1667, 0.3333, 0.1058], ["Ga", 0.3333, 0.6667, 0.1058], ["Ga", 0.3333, 0.1667, 0.1058], ["Ga", 0.5, 0.5, 0.1058], ["Ga", 0.6667, 0.8333, 0.1058], ["Ga", 0.5, 0.0, 0.1058], ["Ga", 0.6667, 0.3333, 0.1058], ["Ga", 0.8333, 0.6667, 0.1058], ["Ga", 0.8333, 0.1667, 0.1058], ["N", 0.1667, 0.6667, 0.1188], ["N", 0.3333, 1.0, 0.1188], ["N", 0.1667, 0.1667, 0.1188], ["N", 0.3333, 0.5, 0.1188], ["N", 0.5, 0.8333, 0.1188], ["N", 0.5, 0.3333, 0.1188], ["N", 0.6667, 0.6667, 0.1188], ["N", 0.8333, 1.0, 0.1188], ["N", 0.6667, 0.1667, 0.1188], ["N", 0.8333, 0.5, 0.1188], ["N", 0.0, 0.8333, 0.1188], ["N", 1.0, 0.3333, 0.1188], ["Ga", 0.1667, 0.6667, 0.1587], ["Ga", 0.3333, 1.0, 0.1587], ["Ga", 0.1667, 0.1667, 0.1587], ["Ga", 0.3333, 0.5, 0.1587], ["Ga", 0.5, 0.8333, 0.1587], ["Ga", 0.5, 0.3333, 0.1587], ["Ga", 0.6667, 0.6667, 0.1587], ["Ga", 0.8333, 1.0, 0.1587], ["Ga", 0.6667, 0.1667, 0.1587], ["Ga", 0.8333, 0.5, 0.1587], ["Ga", 0.0, 0.8333, 0.1587], ["Ga", 1.0, 0.3333, 0.1587], ["N", 0.0, 0.5, 0.1717], ["N", 0.1667, 0.8333, 0.1717], ["N", 0.0, 0.0, 0.1717], ["N", 0.1667, 0.3333, 0.1717], ["N", 0.3333, 0.6667, 0.1717], ["N", 0.3333, 0.1667, 0.1717], ["N", 0.5, 0.5, 0.1717], ["N", 0.6667, 0.8333, 0.1717], ["N", 0.5, 0.0, 0.1717], ["N", 0.6667, 0.3333, 0.1717], ["N", 0.8333, 0.6667, 0.1717], ["N", 0.8333, 0.1667, 0.1717], ["Ga", 0.0, 0.5, 0.2116], ["Ga", 0.1667, 0.8333, 0.2116], ["Ga", 0.0, 0.0, 0.2116], ["Ga", 0.1667, 0.3333, 0.2116], ["Ga", 0.3333, 0.6667, 0.2116], ["Ga", 0.3333, 0.1667, 0.2116], ["Ga", 0.5, 0.5, 0.2116], ["Ga", 0.6667, 0.8333, 0.2116], ["Ga", 0.5, 0.0, 0.2116], ["Ga", 0.6667, 0.3333, 0.2116], ["Ga", 0.8333, 0.6667, 0.2116], ["Ga", 0.8333, 0.1667, 0.2116], ["N", 0.1667, 0.6667, 0.2246], ["N", 0.3333, 1.0, 0.2246], ["N", 0.1667, 0.1667, 0.2246], ["N", 0.3333, 0.5, 0.2246], ["N", 0.5, 0.8333, 0.2246], ["N", 0.5, 0.3333, 0.2246], ["N", 0.6667, 0.6667, 0.2246], ["N", 0.8333, 1.0, 0.2246], ["N", 0.6667, 0.1667, 0.2246], ["N", 0.8333, 0.5, 0.2246], ["N", 0.0, 0.8333, 0.2246], ["N", 1.0, 0.3333, 0.2246], ["H", 0.3333, 1.0, 0.2454], ["H", 0.1667, 0.1667, 0.2454], ["H", 0.3333, 0.5, 0.2454], ["H", 0.5, 0.8333, 0.2454], ["H", 0.6667, 0.6667, 0.2454], ["H", 0.6667, 0.1667, 0.2454], ["H", 0.8333, 0.5, 0.2454], ["H", 0.0, 0.8333, 0.2454], ["H", 1.0, 0.3333, 0.2454], ["O", 0.3655, 0.5522, 0.7687], ["Sr", 0.9734, 0.2609, 0.6306], ["Nb", 0.7631, 0.9511, 0.8036], ["Sr", 0.2174, 0.4746, 0.7268], ["O", 0.8563, 0.9892, 0.7226], ["Nb", 0.91, 0.0782, 0.86], ["O", 0.8567, 0.494, 0.9141], ["O", 0.4415, 0.5616, 0.7022], ["O", 0.0552, 0.562, 0.7292], ["O", 0.8762, 0.9295, 0.8345], ["O", 0.7292, 0.2091, 0.9142], ["O", 0.0485, 0.3454, 0.6796], ["O", 0.7144, 0.2769, 0.7718], ["O", 0.356, 0.1785, 0.6072], ["Sr", 0.7387, 0.3486, 0.8738], ["O", 0.0874, 0.8222, 0.8481], ["O", 0.1859, 0.3677, 0.6097], ["O", 0.4395, 0.1008, 0.6524], ["Sr", 0.7947, 0.9002, 0.6288], ["Sr", 0.6909, 0.068, 0.7443], ["O", 0.9215, 0.532, 0.8417], ["O", 0.1811, 0.8534, 0.9631], ["O", 0.0372, 0.381, 0.9212], ["O", 0.9659, 0.5145, 0.9641], ["Nb", 0.9599, 0.1633, 0.6986], ["O", 0.1864, 0.7825, 0.7721], ["Nb", 0.1212, 0.9613, 0.9432], ["Sr", 0.015, 0.022, 0.7558], ["O", 0.5953, 0.881, 0.7842], ["O", 0.6789, 0.555, 0.8563], ["O", 0.8632, 0.2132, 0.9636], ["O", 0.0141, 0.0313, 0.9612], ["Nb", 0.5112, 0.4783, 0.8791], ["O", 0.5138, 0.8723, 0.8948], ["O", 0.2969, 0.1471, 0.9618], ["O", 0.9821, 0.4867, 0.6126], ["Sr", 0.3428, 0.7266, 0.7942], ["Sr", 0.8016, 0.5436, 0.6293], ["O", 0.6879, 0.8038, 0.9617], ["O", 0.1014, 0.1615, 0.8621], ["Sr", 0.8698, 0.4389, 0.6928], ["Sr", 0.8332, 0.6717, 0.8175], ["O", 0.6457, 0.3007, 0.6098], ["Nb", 0.6655, 0.4097, 0.7616], ["Nb", 0.1139, 0.6655, 0.8479], ["O", 0.6792, 0.3407, 0.9606], ["O", 0.5384, 0.8399, 0.7226], ["Sr", 0.3723, 0.5097, 0.6367], ["Sr", 0.2442, 0.3526, 0.9425], ["Sr", 0.9208, 0.3695, 0.8066], ["Sr", 0.4767, 0.9463, 0.6255], ["Sr", 0.1317, 0.656, 0.9308], ["Sr", 0.395, 0.4036, 0.7982], ["Sr", 0.8627, 0.7605, 0.884], ["Sr", 0.4847, 0.3608, 0.7008], ["Nb", 0.4975, 0.2737, 0.6368], ["O", 0.7254, 0.4952, 0.7273], ["Sr", 0.1718, 0.4148, 0.8698], ["O", 0.0084, 0.0552, 0.6082], ["Nb", 0.5115, 0.9342, 0.8608], ["O", 0.536, 0.4826, 0.611], ["O", 0.5268, 0.9895, 0.9601], ["O", 0.9649, 0.052, 0.6689], ["O", 0.8511, 0.9869, 0.8923], ["O", 0.8795, 0.1206, 0.7875], ["O", 0.8997, 0.2403, 0.8521], ["O", 0.1055, 0.226, 0.7255], ["O", 0.3635, 0.3011, 0.6574], ["O", 0.1492, 0.6255, 0.8815], ["O", 0.3472, 0.8145, 0.842], ["Nb", 0.0288, 0.6786, 0.7526], ["O", 0.4766, 0.3048, 0.7533], ["O", 0.6426, 0.3867, 0.6642], ["O", 0.3868, 0.4269, 0.8475], ["O", 0.357, 0.4752, 0.9013], ["O", 0.2838, 0.6049, 0.9613], ["O", 0.3761, 0.7043, 0.6098], ["O", 0.8076, 0.1937, 0.705], ["O", 0.1563, 0.5537, 0.8228], ["O", 0.5008, 0.3147, 0.8909], ["O", 0.7398, 0.0687, 0.6072], ["Sr", 0.1545, 0.6717, 0.6405], ["O", 0.962, 0.6631, 0.6676], ["Sr", 0.4862, 0.6876, 0.9316], ["Sr", 0.2795, 0.0918, 0.866], ["O", 0.2265, 0.0339, 0.9118], ["O", 0.9917, 0.8086, 0.736], ["O", 0.5105, 0.0985, 0.8628], ["O", 0.8933, 0.5614, 0.7782], ["Sr", 0.8907, 0.8059, 0.6924], ["Nb", 0.8683, 0.3543, 0.936], ["Nb", 0.513, 0.7466, 0.6903], ["O", 0.8145, 0.8385, 0.7841], ["O", 0.2078, 0.8634, 0.6113], ["O", 0.483, 0.4887, 0.9611], ["O", 0.6729, 0.7819, 0.6717], ["Sr", 0.4922, 0.1528, 0.9329], ["O", 0.636, 0.6285, 0.9043], ["Sr", 0.7305, 0.579, 0.9446], ["O", 0.9716, 0.8, 0.9283], ["Sr", 0.6046, 0.6967, 0.7543], ["Sr", 0.1732, 0.0456, 0.6376], ["Sr", 0.7437, 0.0109, 0.9349], ["O", 0.673, 0.9687, 0.8393], ["O", 0.6343, 0.5234, 0.7869], ["O", 0.8333, 0.7401, 0.6059], ["O", 0.3909, 0.7584, 0.6664]]}, "definitions": "The barrier for holes is the channel's valence edge less the insulator's, and that for electrons is the insulator's conduction edge less the channel's. By our own rule, the glass's valence edge passes over one filled level for every 20 anions, which in oxides usually puts it 0.2 to 0.7 eV under the highest, and with nitrogen can put it further. Its conduction edge passes over up to as many empty levels that are spread over fewer than ten atoms.", "run_times": ["r²SCAN and HSE06 on the channel's crystal (4 atoms): 11 s on 16 vCPUs (Intel Xeon).", "melt, quench and vibrations of the glass with PET-MAD, 6 runs (98 atoms): 1,514 to 1,613 s each on 4 vCPUs (AMD EPYC).", "r²SCAN relaxation of the glass in the DFT code, 6 runs (98 atoms): 319 to 792 s each on 16 vCPUs (AMD EPYC, Intel Xeon).", "levels of the glass in the DFT code, once with HSE06 and twice with dielectric-dependent PBE0, 6 runs (98 atoms): 214 to 408 s each on 16 vCPUs (AMD EPYC, Intel Xeon).", "melt and quench of the insulator on the channel with PET-MAD, 10 runs (275 atoms): 830 to 1,552 s each on 16 vCPUs (AMD EPYC, Intel Xeon).", "r²SCAN relaxation of the stack in the DFT code, 10 runs (365 atoms): 424 to 785 s each on 16 vCPUs (AMD EPYC, Intel Xeon)."]}